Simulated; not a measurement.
{"material": "amorphous SiO₂/largely crystalline HfO₂ with an oxide layer of 75% Sm and 25% Rb", "family": "dipole layers between amorphous silica and largely crystalline hafnia", "design": {"dopant": "Rb", "codopant": "Sm", "share": 75}, "added_cations_1e14_per_cm2": {"Rb": 1.81, "Sm": 5.44}, "method": "Learned potentials made this structure. NEP89 quenched the two films, and PET-MAD relaxed them, and then, with every mass set to 25 u, melted the middle of the stack at 5000 K, held it at 3200 K for 4.5 ps, cooled it to 1400 K in 9 ps and then to 100 K, and relaxed it. r²SCAN in our DFT code at 500 eV (PAW, Γ point, dipole correction) then relaxed it for up to 12 steps, towards 0.12 eV/Å. Atoms tagged 0 stayed where the potentials put them, and those tagged 2 moved as one body. The undoped stacks' and crystalline oxides' values were calculated beforehand in our DFT code, with the same PAW files. A threshold shift is the vacuum step of a blank, which is the same stack with a layer of HfO₂, less this stack's. The learned potential is poor for open 4f shells, so it melted Y in place of Sm, and only the DFT relaxation tells the two apart. There Sm is trivalent, with its 4f electrons held in the core, so their levels are left out of the gap.", "check_against_measurements": "This method missed its check: for six elements, differences between mean shifts were 0.32 V off, where 0.25 was allowed and predicting no change gives 0.44. That supports a large change's direction, and not its size. The other quantities are unchecked. No measured shift was compared for Rb. No measured shift was compared for Sm.", "limits": "There is no silicon channel, gate metal or fixed charge, and the layer was put at the interface by hand. The potentials have no explicit long-range electrostatics. PET-MAD's energies favour large dipoles more than r²SCAN's do, so it probably exaggerates differences between layers. The slab's free faces can set its gap. The melt's height is fixed by an assumed volume for each oxide, which the added thickness mostly repeats.", "note": "This is one small glass. Its step scatters from glass to glass by 0.6 to 1.2 V, depending on the layer, so only the mean of many is a prediction. A state's shares are as our DFT code divides it among the atoms, and another division would give other shares.", "caution": "Some of these results are doubtful; see the notes after them.", "zero_of_the_shifts": "The blank only adds HfO₂ to HfO₂, which should shift nothing, yet its vacuum step lies 0.26 ± 0.05 V from that of the stack with no layer, for an unknown cause. So the zero of these shifts is unsure by about that much, and those from the blank were mostly more negative than the measured ones.", "threshold_shift_of_all_cells_V": {"mean": -0.799, "standard_error": 0.088, "cells": 126, "mean_from_the_stack_with_no_layer": -0.53}, "r2SCAN": {"vacuum_step_hafnia_less_silica_eV": -1.079, "slab_gap_eV": 3.248, "highest_filled_state_shares": {"O": 0.94, "Si": 0.02, "Hf": 0.01, "Sm": 0.04, "Rb": 0.0}, "lowest_empty_state_shares": {"O": 0.4, "Si": 0.0, "Hf": 0.59, "Sm": 0.0, "Rb": 0.0}, "threshold_shift_V": -0.31, "largest_force_left_eV_per_angstrom": 0.092, "dopants": {"Rb": {"effective_coordination_number": 7.42, "oxygen_bond_angstrom": 3.08, "share_of_its_oxygens_on_Si": 0.47, "share_of_its_oxygens_on_Hf": 0.6}, "Sm": {"effective_coordination_number": 5.61, "oxygen_bond_angstrom": 2.334, "share_of_its_oxygens_on_Si": 0.29, "share_of_its_oxygens_on_Hf": 0.67}}, "Si_O_Si_bridges": 41, "oxygens_on_one_Si": 12, "O_O_bonds": 1}, "structure_from_the_learned_potentials": {"cell_angstrom": [10.5, 10.5, 29.0], "elements": "O O O Si O O Si Si O O O O O O Si O O Si Si O O O Si O O Si Si Si Si O O O Si Si O O O O O O O O O Si O Si O O O O O O Si Si Si O Si O Si O Si O O Si O Si Si O O O O O O O Hf O O O Hf O O O Hf O O O O Hf Hf Hf O Hf Hf Hf O Hf Hf O Hf O Hf Hf O O O Hf Hf O O O O O Hf O O O Hf O O O Hf Hf O Hf O Hf Hf O O O O O O O O O Hf O O O O O O O Sm O Sm O Rb O Rb O O Sm O Sm O Sm O O O Sm", "tags": "001010111011001110000110000011110101011110001100110011000111111100001100212122211211121222112121112111212212211112122212222121111112221122221212111111111111111111", "positions_angstrom": [[1.993, 1.491, 8.713], [4.124, 2.274, 7.316], [3.304, 0.477, 12.124], [9.264, 4.665, 5.792], [9.218, 9.049, 10.033], [5.684, 2.677, 5.284], [4.566, 9.928, 9.374], [3.677, 4.172, 11.087], [7.956, 0.702, 10.277], [8.797, 4.752, 7.346], [7.365, 9.158, 11.902], [0.539, 5.593, 9.238], [2.145, 7.383, 7.776], [10.11, 0.345, 8.468], [6.513, 5.234, 10.784], [10.26, 7.746, 12.288], [3.346, 3.579, 9.593], [0.971, 0.713, 7.705], [4.201, 2.12, 5.71], [4.209, 0.537, 5.348], [8.827, 8.846, 5.801], [4.29, 2.853, 11.871], [8.718, 10.292, 9.104], [0.707, 1.694, 6.422], [6.186, 9.282, 5.781], [2.077, 8.446, 6.543], [9.853, 7.606, 6.111], [4.667, 9.713, 6.169], [4.576, 1.313, 11.554], [5.363, 7.671, 12.547], [7.2, 4.532, 12.097], [6.804, 4.512, 9.327], [0.854, 7.152, 8.74], [7.509, 4.517, 13.715], [7.365, 2.613, 7.415], [4.914, 5.204, 10.929], [4.688, 10.034, 7.757], [3.115, 9.532, 9.967], [1.028, 7.971, 10.064], [0.879, 10.063, 11.414], [6.009, 0.922, 12.303], [10.065, 7.369, 7.737], [2.804, 2.816, 5.137], [7.881, 3.848, 8.333], [4.849, 0.929, 9.996], [7.474, 0.257, 11.782], [1.689, 9.894, 7.148], [1.978, 3.761, 7.414], [6.96, 3.108, 14.434], [7.011, 6.77, 10.69], [3.549, 8.567, 5.868], [7.71, 10.076, 7.804], [0.331, 4.603, 18.895], [0.018, 4.208, 9.966], [2.926, 2.761, 8.283], [8.186, 3.61, 5.118], [1.425, 3.113, 6.029], [5.62, 8.88, 10.023], [10.462, 8.716, 11.052], [6.321, 9.654, 14.92], [6.266, 8.086, 11.314], [9.11, 4.578, 14.033], [6.725, 5.661, 14.608], [2.505, 9.668, 11.493], [9.304, 6.249, 5.375], [7.235, 2.443, 5.793], [7.643, 9.903, 6.194], [7.726, 0.898, 5.502], [9.143, 3.499, 9.37], [2.495, 4.853, 11.903], [0.268, 4.088, 5.458], [0.856, 7.983, 5.56], [8.3, 4.842, 23.829], [4.214, 8.232, 20.176], [1.756, 3.089, 23.453], [0.154, 2.983, 18.986], [8.298, 1.342, 23.825], [0.284, 10.09, 22.068], [9.671, 8.339, 22.354], [1.488, 0.73, 19.925], [3.489, 6.452, 15.231], [0.282, 3.091, 22.066], [2.538, 6.614, 19.884], [2.941, 9.693, 15.238], [1.63, 4.731, 19.949], [3.007, 10.097, 21.87], [6.82, 7.902, 19.849], [1.757, 10.09, 23.455], [1.757, 6.588, 23.449], [7.007, 6.589, 23.457], [0.814, 6.507, 14.956], [6.343, 9.788, 16.979], [4.423, 8.342, 22.352], [0.237, 9.686, 18.941], [3.051, 8.342, 23.821], [3.206, 9.962, 19.744], [5.396, 6.849, 18.921], [9.238, 3.417, 16.652], [7.004, 3.089, 23.454], [8.335, 0.75, 13.082], [9.075, 1.81, 17.793], [8.781, 7.07, 18.404], [0.608, 1.341, 23.881], [2.959, 2.591, 18.051], [3.051, 4.839, 23.82], [9.67, 1.34, 22.354], [5.207, 2.149, 18.194], [5.86, 8.343, 23.882], [5.533, 3.089, 22.064], [0.114, 8.073, 17.727], [5.467, 8.011, 17.094], [1.45, 9.743, 15.17], [10.393, 4.836, 15.639], [3.009, 6.591, 21.866], [4.054, 1.435, 20.102], [5.535, 6.591, 22.067], [4.418, 1.339, 22.354], [0.61, 4.842, 23.879], [9.667, 5.525, 19.5], [8.258, 10.09, 21.87], [7.006, 10.09, 23.454], [9.669, 4.84, 22.354], [8.301, 8.34, 23.827], [2.166, 2.572, 19.87], [0.61, 8.337, 23.88], [7.607, 9.7, 19.88], [6.998, 1.088, 14.556], [8.964, 6.08, 16.663], [2.533, 9.837, 17.896], [9.13, 0.597, 19.524], [4.343, 5.441, 20.082], [8.257, 6.59, 21.871], [0.285, 6.589, 22.06], [5.859, 4.84, 23.878], [8.043, 9.066, 17.87], [5.096, 1.011, 16.594], [4.422, 4.84, 22.35], [5.857, 1.339, 23.88], [3.004, 3.085, 21.866], [3.05, 1.341, 23.829], [3.271, 6.657, 18.038], [8.255, 3.093, 21.87], [9.418, 8.509, 20.104], [5.537, 10.091, 22.061], [3.083, 4.678, 16.588], [7.003, 5.877, 18.326], [7.227, 4.454, 16.727], [0.964, 5.146, 17.505], [9.216, 8.504, 14.746], [5.073, 3.904, 17.139], [0.678, 2.225, 12.764], [7.94, 0.834, 16.245], [2.662, 8.388, 12.41], [1.655, 6.628, 12.911], [7.16, 2.61, 18.231], [5.31, 7.435, 14.65], [1.535, 3.51, 15.454], [2.035, 7.901, 16.402], [6.02, 0.09, 18.896], [1.68, 8.498, 19.98], [0.154, 0.6, 17.351], [2.144, 0.95, 16.429]]}, "structure_after_r2SCAN": {"cell_angstrom": [10.5, 10.5, 29.0], "elements": "O O O Si O O Si Si O O O O O O Si O O Si Si O O O Si O O Si Si Si Si O O O Si Si O O O O O O O O O Si O Si O O O O O O Si Si Si O Si O Si O Si O O Si O Si Si O O O O O O O Hf O O O Hf O O O Hf O O O O Hf Hf Hf O Hf Hf Hf O Hf Hf O Hf O Hf Hf O O O Hf Hf O O O O O Hf O O O Hf O O O Hf Hf O Hf O Hf Hf O O O O O O O O O Hf O O O O O O O Sm O Sm O Rb O Rb O O Sm O Sm O Sm O O O Sm", "tags": "001010111011001110000110000011110101011110001100110011000111111100001100212122211211121222112121112111212212211112122212222121111112221122221212111111111111111111", "positions_angstrom": [[1.993, 1.491, 8.713], [4.124, 2.274, 7.316], [3.298, 0.7, 12.013], [9.264, 4.665, 5.792], [9.237, 9.072, 9.996], [5.684, 2.677, 5.284], [4.633, 10.044, 9.348], [3.692, 4.293, 10.995], [7.996, 0.758, 10.238], [8.797, 4.752, 7.346], [7.416, 9.226, 11.889], [0.536, 5.603, 9.246], [2.145, 7.383, 7.776], [10.11, 0.345, 8.468], [6.411, 5.403, 10.536], [10.253, 7.93, 12.277], [3.303, 3.593, 9.579], [0.971, 0.713, 7.705], [4.201, 2.12, 5.71], [4.209, 0.537, 5.348], [8.827, 8.846, 5.801], [4.438, 3.04, 11.771], [8.714, 10.309, 9.08], [0.707, 1.694, 6.422], [6.186, 9.282, 5.781], [2.077, 8.446, 6.543], [9.853, 7.606, 6.111], [4.667, 9.713, 6.169], [4.586, 1.491, 11.421], [5.288, 7.772, 12.106], [7.028, 4.685, 11.848], [6.727, 4.576, 9.16], [0.854, 7.152, 8.74], [7.209, 4.764, 13.463], [7.365, 2.613, 7.415], [4.808, 5.412, 10.645], [4.688, 10.034, 7.757], [3.276, 9.512, 10.041], [1.059, 7.971, 10.067], [0.963, 10.136, 11.291], [5.987, 0.992, 12.143], [10.065, 7.369, 7.737], [2.804, 2.816, 5.137], [7.881, 3.848, 8.333], [4.805, 1.095, 9.865], [7.479, 0.335, 11.729], [1.689, 9.894, 7.148], [1.978, 3.761, 7.414], [6.641, 3.372, 14.179], [7.052, 6.89, 10.4], [3.549, 8.567, 5.868], [7.71, 10.076, 7.804], [-0.128, 4.91, 18.666], [-0.02, 4.253, 10.003], [2.926, 2.761, 8.283], [8.186, 3.61, 5.118], [1.425, 3.113, 6.029], [5.88, 9.161, 9.856], [10.505, 8.808, 10.997], [5.955, 10.015, 14.663], [6.385, 8.216, 11.078], [8.793, 4.843, 13.802], [6.394, 5.936, 14.27], [2.582, 9.796, 11.507], [9.304, 6.249, 5.375], [7.235, 2.443, 5.793], [7.643, 9.903, 6.194], [7.726, 0.898, 5.502], [9.09, 3.539, 9.426], [2.507, 4.885, 11.854], [0.268, 4.088, 5.458], [0.856, 7.983, 5.56], [7.83, 5.169, 23.509], [3.669, 8.549, 19.859], [1.286, 3.416, 23.133], [-0.304, 3.294, 18.782], [7.828, 1.67, 23.504], [-0.186, 10.418, 21.747], [9.2, 8.667, 22.034], [1.049, 1.082, 19.634], [3.149, 6.79, 14.787], [-0.188, 3.419, 21.746], [2.056, 6.972, 19.575], [2.461, 10.29, 14.866], [1.153, 5.074, 19.723], [2.537, 10.424, 21.55], [6.161, 8.339, 19.77], [1.286, 10.418, 23.135], [1.286, 6.916, 23.128], [6.537, 6.917, 23.136], [0.562, 6.718, 14.851], [5.836, 10.15, 16.719], [3.952, 8.669, 22.031], [-0.214, 10.074, 18.688], [2.58, 8.669, 23.501], [2.763, 10.324, 19.43], [4.931, 7.238, 18.656], [8.854, 3.74, 16.452], [6.533, 3.417, 23.133], [8.265, 0.923, 13.03], [8.616, 2.166, 17.626], [8.468, 7.433, 18.038], [0.138, 1.668, 23.561], [2.544, 3.004, 17.814], [2.581, 5.167, 23.499], [9.2, 1.668, 22.034], [4.771, 2.504, 17.946], [5.389, 8.671, 23.561], [5.062, 3.416, 21.743], [-0.308, 8.491, 17.391], [4.851, 8.445, 16.834], [0.969, 10.221, 14.783], [10.015, 5.105, 15.402], [2.539, 6.919, 21.545], [3.607, 1.779, 19.815], [5.065, 6.919, 21.747], [3.948, 1.667, 22.033], [0.139, 5.17, 23.559], [9.186, 5.838, 19.207], [7.788, 10.418, 21.55], [6.536, 10.418, 23.133], [9.198, 5.168, 22.034], [7.831, 8.668, 23.507], [1.718, 2.931, 19.604], [0.14, 8.665, 23.56], [7.106, 9.998, 19.599], [6.772, 1.38, 14.343], [8.618, 6.422, 16.329], [2.116, 10.246, 17.598], [8.684, 0.929, 19.302], [3.882, 5.786, 19.753], [7.787, 6.918, 21.551], [-0.185, 6.917, 21.739], [5.388, 5.167, 23.558], [7.483, 9.298, 17.617], [4.701, 1.413, 16.32], [3.951, 5.167, 22.029], [5.386, 1.667, 23.56], [2.534, 3.413, 21.546], [2.579, 1.669, 23.509], [2.8, 6.995, 17.734], [7.784, 3.421, 21.549], [8.939, 8.827, 19.77], [5.067, 10.419, 21.74], [2.681, 5.078, 16.301], [6.602, 6.433, 17.997], [6.818, 4.825, 16.461], [0.522, 5.405, 17.284], [8.963, 8.774, 14.538], [4.662, 4.276, 16.919], [0.535, 2.175, 12.633], [7.531, 1.141, 16.103], [2.762, 8.605, 12.54], [1.66, 6.719, 12.874], [6.72, 2.965, 18.025], [4.995, 7.833, 14.228], [1.124, 3.739, 15.182], [1.746, 8.413, 16.09], [5.552, 0.46, 18.624], [1.205, 8.852, 19.661], [-0.335, 0.95, 17.112], [1.624, 1.501, 16.115]]}, "notes_on_the_results": {"known_limit": "Where our DFT code holds a lanthanide's 4f shell in the core, it uses pslibrary's PAW files with an added f projector. That projector was set by agreement with VASP, so a repeat in VASP isn't wholly independent. "}, "run_times": ["melt and quench of 2 cells with the learned potential PET-MAD, 64 runs (162 atoms): 2,104 to 6,999 s each on 4 vCPUs (AMD EPYC, Intel Xeon).", "r²SCAN relaxation in our DFT code, 127 runs (162 atoms): 196 to 1,359 s each on 16 vCPUs (AMD EPYC, Intel Xeon).", "HSE06 single point in our DFT code, 4 runs (162 atoms): 490 to 1,117 s each on 16 vCPUs (AMD EPYC, Intel Xeon)."]}